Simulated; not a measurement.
{"formula": "Rb3Ti3O(PO4)3(P2O7)", "space_group": "Pca2_1", "property": "relaxed structure and ground state", "method": {"name": "LDA", "program": "dft", "in_general": "The crystal is relaxed with density functional theory in a plane-wave PAW code, using LDA, the local density approximation, with spin. DFT starts from a learned potential's guess (PET-MAD or PET-OMat) where that lies near the starting structure, and from the starting structure too where the guess goes far. A few collinear magnetic orders are tried wherever a moment survives, and the relaxation keeps the starting symmetry unless such an order lowers it. All this is at 0 K, for perfectly ordered crystals, without zero-point energy, spin–orbit coupling, a Hubbard U or long-range dispersion forces.", "caveats": ["Its PAW files were made for PBE, and in tests two programs' LDA formation energies typically differed by 0.01 eV per atom, and by 0.02 in oxides."]}, "structure": {"cell": {"a": 18.077, "b": 6.258, "c": 14.658}, "sites": [["Rb", "4a", 0.148, 0.1252, 0], ["Rb", "4a", 0.1538, 0.1192, 0.5524], ["Rb", "4a", 0.1789, 0.1393, 0.2787], ["Ti", "4a", 0.0437, 0.7478, 0.1507], ["Ti", "4a", 0.0525, 0.7465, 0.3888], ["Ti", "4a", 0.1483, 0.75, 0.7821], ["P", "4a", 0.0046, 0.2443, 0.4191], ["P", "4a", 0.0113, 0.7558, 0.6226], ["P", "4a", 0.1034, 0.2491, 0.7776], ["P", "4a", 0.2215, 0.6332, 0.13], ["P", "4a", 0.2274, 0.6353, 0.4387], ["O", "4a", 0.0153, 0.77, 0.0193], ["O", "4a", 0.0305, 0.7691, 0.5218], ["O", "4a", 0.0328, 0.4468, 0.1432], ["O", "4a", 0.0408, 0.0601, 0.149], ["O", "4a", 0.0498, 0.4452, 0.3993], ["O", "4a", 0.0553, 0.058, 0.3926], ["O", "4a", 0.0534, 0.2459, 0.8617], ["O", "4a", 0.0606, 0.2408, 0.6882], ["O", "4a", 0.0652, 0.7602, 0.86], ["O", "4a", 0.0704, 0.7469, 0.268], ["O", "4a", 0.084, 0.7649, 0.6776], ["O", "4a", 0.147, 0.7442, 0.114], ["O", "4a", 0.1511, 0.4508, 0.7794], ["O", "4a", 0.1576, 0.0606, 0.7824], ["O", "4a", 0.1572, 0.7528, 0.41], ["O", "4a", 0.2076, 0.7509, 0.8931], ["O", "4a", 0.2194, 0.3958, 0.1333], ["O", "4a", 0.2275, 0.3983, 0.4321], ["O", "4a", 0.2307, 0.7126, 0.5437], ["O", "4a", 0.2385, 0.7483, 0.7082]], "relaxed_in": "LDA", "starting_structure": "a measured one from the Crystallography Open Database", "before_relaxation": {"space_group": "Pca2_1", "cell": {"a": 18.281, "b": 6.293, "c": 14.773}, "sites": [["Rb", "4a", 0.1493, 0.1345, 0], ["Rb", "4a", 0.1544, 0.1315, 0.5541], ["Rb", "4a", 0.1751, 0.1556, 0.2783], ["Ti", "4a", 0.0444, 0.7429, 0.1531], ["Ti", "4a", 0.051, 0.7427, 0.3904], ["Ti", "4a", 0.1474, 0.7527, 0.7808], ["P", "4a", 0.0018, 0.246, 0.4208], ["P", "4a", 0.0098, 0.7555, 0.6241], ["P", "4a", 0.1029, 0.2556, 0.7772], ["P", "4a", 0.2228, 0.645, 0.1281], ["P", "4a", 0.2265, 0.6449, 0.4366], ["O", "4a", 0.0163, 0.7577, 0.0199], ["O", "4a", 0.0284, 0.7577, 0.5237], ["O", "4a", 0.0357, 0.4382, 0.1477], ["O", "4a", 0.0393, 0.0532, 0.1478], ["O", "4a", 0.0494, 0.4421, 0.396], ["O", "4a", 0.0506, 0.0568, 0.396], ["O", "4a", 0.054, 0.2557, 0.8624], ["O", "4a", 0.0594, 0.2524, 0.6902], ["O", "4a", 0.0672, 0.7606, 0.862], ["O", "4a", 0.071, 0.748, 0.269], ["O", "4a", 0.0819, 0.7624, 0.6776], ["O", "4a", 0.1481, 0.7482, 0.1167], ["O", "4a", 0.1518, 0.4552, 0.78], ["O", "4a", 0.1548, 0.0643, 0.7798], ["O", "4a", 0.1546, 0.7575, 0.4126], ["O", "4a", 0.2128, 0.7625, 0.887], ["O", "4a", 0.2221, 0.4075, 0.1323], ["O", "4a", 0.2277, 0.4116, 0.4312], ["O", "4a", 0.2347, 0.7253, 0.5399], ["O", "4a", 0.2357, 0.7586, 0.7039]]}}, "values": {"volume_Å3_per_atom": 13.37, "density_g_per_cm3": 3.5, "formation_energy_eV_per_atom": -2.867, "band_gap_eV": 2.85, "least_direct_gap_eV": 2.91, "magnetic_order": "none"}, "measured": ["The calculation began from the structure of COD 2010096 (Duhlev, Acta Crystallographica Section C, 1994, doi:10.1107/S010827019400079X)."], "notes_on_the_results": {"notes": ["Relaxed Rb₃Ti₃O(PO₄)₃(P₂O₇): space group Pca2_1, 124 atoms in the primitive cell, 13.37 Å³ per atom, 3.50 g/cm³", "Neighbours: Rb1 has 9 O at 2.76 to 3.31 Å [2 more O at 3.42 to 3.45 Å]. Rb2 has 10 O at 2.72 to 3.39 Å [2 more O at 3.57 to 3.60 Å]. Rb3 has 8 O at 2.77 to 3.18 Å [3 more O at 3.50 to 3.60 Å]. Ti1, Ti2 and Ti3 have 6 O at 1.78 to 2.00 Å [TiO₆ octahedron, uneven bonds, angles 85 to 95°]. P1, P2, P3, P4 and P5 have 4 O at 1.49 to 1.61 Å. O1, O2, O4, O6 and O15 have 1 P at 1.52 to 1.54 Å, 1 Ti at 1.92 to 2.00 Å (P–O–Ti 139 to 173°) and 2 Rb at 2.83 to 3.31 Å. O3, O5, O9 and O13 have 1 P at 1.53 Å and 1 Ti at 1.87 to 1.90 Å (P–O–Ti 144 to 176°). O7, O8, O12 and O16 have 1 P at 1.52 to 1.53 Å, 1 Ti at 1.94 to 1.96 Å (P–O–Ti 137 to 144°) and 1 Rb at 2.72 to 3.02 Å. O10 has 2 Ti at 1.78 and 1.80 Å (154° apart) and 1 Rb at 3.15 Å. O11 and O20 have 1 P at 1.53 to 1.54 Å, 1 Ti at 1.93 to 1.96 Å (P–O–Ti 144 to 158°) and 1 Rb at 3.05 to 3.14 Å. O14 has 1 P at 1.53 Å, 1 Ti at 1.95 Å (P–O–Ti 135°) and 3 Rb (1 at 3.00, 1 at 3.22 and 1 at 3.39 Å). O17 and O18 have 1 P at 1.49 Å and 3 Rb at 2.77 to 3.11 Å. O19 has 2 P at 1.61 Å (133° apart) and 1 Rb at 2.90 Å. The shortest Rb–P distance is 3.42 Å, Ti–Ti 3.49 Å, Rb–Rb 3.66 Å and Rb–Ti 3.72 Å.", "Formation energy: −2.867 eV per atom, from bcc Rb (space group Im-3m), ω-Ti (space group P6/mmm; LDA puts this form 24 meV per atom lower than hcp Ti), black P (space group Cmce; measured enthalpies usually start from red P or else from white P, which lies higher) and O₂ molecules.", "Magnetism: no moments survive from a start with parallel spins.", "Band gap (LDA): 2.85 eV, indirect, from Γ to a point near k = (0, 0.33, 0). The least direct gap is 2.91 eV, at Γ. Here k is in the reciprocal axes of the conventional cell."]}, "run_times": {"this_calculation": ["The learned potential PET-MAD, first guess at the structure, which DFT may not use (124 atoms): 45 s on 4 vCPUs (AMD EPYC).", "LDA single point, 2 runs (124 atoms): 58 s (6 k-points, spin-polarised) and 2.8 min (30 k-points) on 16 vCPUs.", "LDA relaxation (124 atoms, 6 k-points, 11 steps): 81 s on 16 vCPUs (AMD EPYC).", "LDA single point with band energies, 3 runs (124 atoms, 6 k-points): from 84 s (bands at 24 k-points) to 1.8 min (bands at 11 k-points) on 16 vCPUs, summing to 4.8 min.", "Together these used 2.7 vCPU-hours."]}}